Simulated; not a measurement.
{"formula": "TlAgCa2Br6", "space_group": "R3", "property": "band gap", "method": {"name": "HSE06, without phonons or spin–orbit coupling, but for the values that name the coupling", "program": "dft", "known_error": "In our tests on ten halides of Tl or Pb, HSE06 without spin–orbit coupling missed the measured gap by 0.3 eV on average, either way."}, "notes": ["HSE06's band edges were sought on its k-mesh, at points where the ground state's bands lie at or near their edges, and where its own levels pointed to a narrower gap. So a place that symmetry doesn't fix is usually taken from those bands, and is only rough.", "The change that spin–orbit coupling makes to the gap is from HSE06 made self-consistent with it.", "In our tests on five halides of Tl or Pb, HSE06's gap with the coupling was 0.4 to 1.0 eV narrower than the measured one.", "Coordinates of k are in the reciprocal axes of the conventional cell."], "values": {"band_gap_eV": 4.38, "gap_type": "indirect", "valence_top_at": "near k = (0.29, −0.19, 1.33)", "conduction_bottom_at": "zone-boundary point k = (0, 0, 1.5)", "least_direct_gap_eV": 4.47, "least_direct_gap_at": "zone-boundary point k = (0, 0, 1.5)", "band_gap_with_spin_orbit_eV": 4.2, "least_direct_gap_with_spin_orbit_eV": 4.31}, "structure": {"cell": {"a": 7.48, "c": 19.711}, "sites": [["Tl", "3a", 0, 0, 0], ["Ag", "3a", 0, 0, 0.4799], ["Ca", "3a", 0, 0, 0.282], ["Ca", "3a", 0, 0, 0.7924], ["Br", "9b", 0.0076, 0.3496, 0.5419], ["Br", "9b", 0.0127, 0.5998, 0.0442]], "relaxed_in": "r²SCAN+rVV10", "starting_structure": "a calculated one from the Alexandria database"}, "ground_state": {"method": "r²SCAN+rVV10", "program": "dft", "energy_above_hull_meV_per_atom": 51, "band_gap_eV": 3.73, "band_gap_with_spin_orbit_eV": 3.54, "magnetic_order": "none"}, "notes_on_the_results": {"notes": ["At their nearest, the two edges' k-points lie 0.25 Å⁻¹ apart."]}, "run_times": {"this_property": ["HSE06 single point with band energies, 2 runs (10 atoms, 16 k-points): 10 s (bands at 3 k-points) and 12 s (bands at 5 k-points) on 16 vCPUs (AMD EPYC).", "HSE06+SOC single point with band energies (10 atoms, 16 k-points, bands at 3 k-points): 3.6 min on 16 vCPUs (Intel Xeon).", "Together these used 64 vCPU-minutes."]}}